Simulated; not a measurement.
{"property": "adsorption energy", "adsorbate": "Hguan", "adsorbate_name": "N,N'-diisopropyl-N'',N''-dimethylguanidine", "adsorbate_formula": "C9H21N3", "surface": "α-cristobalite SiO₂(101) with 4.9 single silanols per nm²", "series": ["Adsorption of Hguan on the metals, nitrides and oxides that meet in selective deposition, changing the surface"], "definition": "The energy of the slab with one adsorbate, less those of the relaxed clean slab and the free adsorbate, so that a negative one means binding. It has no zero-point, thermal or spin–orbit term.", "method": "Plane-wave PAW DFT, with a dipole correction and Gaussian smearing of 0.01 eV, extrapolated to none. r²SCAN+rVV10 relaxed the slabs at a cutoff of 570 eV with the Γ point. rev-vdW-DF2, RPBE-D3, HSE06-D3 and ωB97M-V are self-consistent single points on those structures, at 510 eV (570 for ωB97M-V). D3 is the dftd3 library's, with zero damping for RPBE and Becke–Johnson damping for HSE06. The free adsorbate is in a box, at Γ, relaxed from a conformer that the learned potential OrbMol chose. The DFT code's cutoffs are the middle of a smooth edge, and its single points have its search for lower electronic states. The slab's runs have no spin, and that with the adsorbate was tested for a magnetic state.", "slab": "The slab was cut from the bulk crystal, with two sheets of tetrahedra. Its lowest layers are held at the bulk's places, and their cut bonds are capped with H. Its top was annealed with the learned potential PET-MAD-S 1.6, and r²SCAN+rVV10 then chose among several forms. Its cell has 64 O, 32 Si and 16 H, and one adsorbate on one side, which is 0.61 per nm².", "search": "The learned potential PET-MAD with D3 and another learned potential proposed poses from 240 starts and 48 further moves. DFT took a few steps in 11 trials, and went on to relax 4. The search was for the whole molecule, and didn't look for its reactions, whose products may lie much lower. Starts were put in contact, so a barrier may lie between the gas and a structure here.", "known_errors": "Against 14 measured energies of small molecules on hydroxylated silica, r²SCAN+rVV10 failed our check. It missed them by 0.51 eV on average (95% of their mean), mostly binding too strongly, and changes between like cases by 0.30 eV (326%). The other methods' errors in the energies were 83% in rev-vdW-DF2, 78% in RPBE-D3, 101% in HSE06-D3 and 93% in ωB97M-V. All but one of those cases set a powder against the best site of a small patch of glass, which has deep hollows and strained Si. They leave out additions across a Si–O bond, by a rule made after the first results. On quartz, the one crystal, r²SCAN+rVV10's error was 5%. In 76 adsorptions of molecules on silicon and, less often, its oxide and nitride, mostly weak ones, the mean differences from our values corrected to CCSD(T) were 8% (0.05 eV) for r²SCAN+rVV10, 10% for rev-vdW-DF2, 12% for ωB97M-V, 15% for RPBE-D3 and 17% for HSE06-D3. In 70 random cases, two searches that were at least as thorough as this one differed by over 0.05 eV in five (by up to 1.2 eV, or about 50%), and in a sixth only one of them found a minimum with the molecule whole. So a lower structure is missed in a few per cent or more. In 25 cases, 1.3 to 2 times the area moved the energy by 0.02 eV on average (1%), and 0.19 at most. In 27 cases on nine crystalline faces, a slab half as thick again moved it by 0.01 eV on average (1%) and 0.08 at most, but on rutile TiO₂(110) the thickness moved it by up to 0.3 eV (12%).", "adsorption_energy_eV": {"r²SCAN+rVV10": -1.26, "rev-vdW-DF2": -1.16, "RPBE-D3": -1.16, "HSE06-D3": -1.27, "ωB97M-V": -1.2}, "agreement": "The 5 functionals agree on the sign. They span 0.11 eV, or 9% of r²SCAN+rVV10's value.", "lower_product_from_another_start": {"about": "So in r²SCAN+rVV10 the whole adsorbate is at best metastable. The barrier to this wasn't calculated and may be high, and other products may lie lower.", "binding": "It has become C9H22N3 (with H from the slab, with no bond to the surface). Within the slab 1 O–H bond opened.", "energy_from_the_same_zero_eV": {"r²SCAN+rVV10": -1.52, "rev-vdW-DF2": -1.43, "RPBE-D3": -1.43, "HSE06-D3": -1.49, "ωB97M-V": -1.48}}, "log10_of_the_desorption_rate_per_s": {"about": "Only an estimate, which takes the binding energy for the barrier. Its prefactor of 1e16 per second is assumed, and could be off by two or three powers of ten. Each 0.1 eV of error in the energy is about another, and r²SCAN+rVV10 mostly binds too strongly, so the true rate is probably higher, and may lie outside the range. A reaction may come first.", "150 °C": {"r²SCAN+rVV10": 1, "range_over_the_functionals": [1, 2]}, "300 °C": {"r²SCAN+rVV10": 5, "range_over_the_functionals": [5, 6]}}, "in_r²SCAN+rVV10": {"geometry": {"about": "A bond here is a distance within 0.4 Å of the sum of two covalent radii, or 0.3 Å with H.", "binding": "No atom of it is within bonding distance of the surface. It accepts 1 hydrogen bond.", "hydrogen_bonds_ang": [{"surface O–H···N": 1.47}], "height_of_its_lowest_C_over_the_outermost_O_ang": 1.16, "its_most_changed_bonds_free_and_adsorbed_ang": {"C–N": [[1.395, 1.373], [1.392, 1.37], [1.282, 1.302], [1.449, 1.459]]}, "largest_move_in_the_slab_but_for_H_ang": {"O": 0.23}, "shortest_distance_to_its_periodic_images_ang": 5.49}, "parts_of_the_energy_eV": {"straining_the_slab": 0.49, "straining_the_adsorbate": 0.09, "between_its_periodic_images_without_the_slab": -0.01, "joining_the_two_in_those_shapes": -1.83}, "rVV10's_term_within_the_whole_eV": -0.53, "bader_charges_e": {"net_on_the_adsorbate's_atoms": 0.14, "at_its_closest_bonds_before_and_after": {"surface H (which had bonds to 1 O)": [0.62, 0.62], "adsorbate N (which had bonds to 2 C)": [-1.25, -1.27]}}, "dipole_of_the_free_adsorbate_debye": 2.34, "shift_of_the_vacuum_level_on_adsorption_eV": -0.67, "other_relaxed_structures": [{"binding": "No atom of it is within bonding distance of the surface. It donates 1 hydrogen bond and accepts 2 hydrogen bonds.", "energy_from_the_same_zero_eV": -1.22}], "structure": {"about": "In Å, from the slab's nearest atom, with z along the outward normal.", "cell_ang": [[12.857, 0.0, 0.0], [-2.052, 12.692, 0.0], [0.0, 0.0, 32.0]], "adsorbate": ["C -0.66 2.93 0.23", "C -0.46 1.98 1.41", "C -1.78 1.37 1.84", "N 0.45 0.89 1.07", "C 1.74 1.04 1.17", "N 2.37 2.25 1.33", "C 3.46 2.48 2.28", "C 2.93 2.72 3.69", "C 4.31 3.64 1.78", "N 2.56 -0.05 1.09", "C 3.78 0.00 0.30", "C 1.99 -1.38 1.19", "H -1.07 2.38 -0.62", "H -1.37 3.72 0.49", "H 0.27 3.39 -0.10", "H -0.05 2.55 2.26", "H -2.51 2.14 2.08", "H -1.65 0.72 2.71", "H -2.19 0.75 1.04", "H 1.75 3.04 1.25", "H 4.07 1.57 2.29", "H 3.74 2.84 4.40", "H 2.32 3.62 3.72", "H 2.31 1.88 4.01", "H 4.70 3.41 0.79", "H 3.71 4.55 1.71", "H 5.14 3.84 2.46", "H 4.58 -0.56 0.79", "H 3.60 -0.45 -0.69", "H 4.10 1.03 0.15", "H 1.17 -1.38 1.90", "H 2.77 -2.07 1.52", "H 1.60 -1.73 0.23"], "nearest_atoms_of_the_slab": ["H 0.00 0.00 0.00", "H 5.57 4.89 -0.75", "H -3.59 1.71 -0.75", "H 0.99 -3.89 -0.85", "O -0.29 -0.54 -0.89", "O 5.72 2.33 -1.26", "O -1.21 1.03 -2.75", "H -2.39 -0.90 -0.97", "O 5.12 -2.06 -2.25", "O -2.39 4.27 -2.26", "O 3.89 1.29 -2.91", "H 6.65 2.32 -0.98", "O 2.52 -2.17 -2.69", "O 1.95 5.46 -1.21", "H 2.88 5.47 -0.94", "O 5.13 5.73 -0.94", "O -4.02 2.55 -0.94", "O 0.15 4.43 -2.90", "O -3.33 -0.87 -1.24", "Si 0.07 0.14 -2.29", "O 3.53 -3.77 -0.92", "Si 3.84 -3.05 -2.35", "O 1.37 1.13 -2.22", "O 0.12 -4.17 -1.16", "Si 5.44 1.66 -2.73", "Si -3.66 3.27 -2.36", "Si 1.69 4.82 -2.70", "O 6.27 0.29 -2.86"]}}, "orbital_levels_from_the_vacuum_eV": {"about": "A thin slab's edges differ from a thick crystal's, and may be those of either face. An empty level within 1.2 eV of the vacuum is left out.", "r²SCAN+rVV10": {"clean_slab_over_the_whole_zone": {"highest_filled": -8.31, "lowest_empty": -1.59}, "free_adsorbate": {"highest_filled": -5.14}, "with_the_adsorbate_on_the_mesh": {"highest_filled": -5.36, "shares_of_those_on_the_adsorbate": [0.96]}}, "HSE06": {"clean_slab_over_the_whole_zone": {"highest_filled": -9.17, "lowest_empty": -1.4}, "free_adsorbate": {"highest_filled": -5.77}, "with_the_adsorbate_on_the_mesh": {"highest_filled": -5.98, "shares_of_those_on_the_adsorbate": [0.96]}}}, "runs_below": "They are those on the slab with its adsorbate, and any that ran out of memory. The references' had like inputs, and are left out with their warnings. The first steps were stopped after six on purpose, which the DFT code can call a failure.", "run_times": ["run in the DFT code that needed more memory, 4 runs: 42 to 144 s each on 8 vCPUs (AMD EPYC).", "relaxations with a learned potential, and not DFT (145 atoms): 57 s on one shared H100.", "search for poses with the learned potential PET-MAD-S 1.6.0 and D3 (145 atoms): 2,390 s on 16 vCPUs (AMD EPYC).", "r²SCAN+rVV10 first steps from several poses in the DFT code, 4 runs (145 atoms): 151 to 711 s each on 8 vCPUs (AMD EPYC, Intel Xeon).", "r²SCAN+rVV10 relaxation, 4 runs (145 atoms): 287 to 473 s each on 8 vCPUs (AMD EPYC).", "r²SCAN+rVV10 single point, 3 runs (145 atoms): 100 to 119 s each on 16 vCPUs (AMD EPYC).", "rev-vdW-DF2 and RPBE single points, 2 runs (145 atoms): 57 to 66 s each on 8 vCPUs (AMD EPYC).", "HSE06 single point, 2 runs (145 atoms): 13 to 14 s each on one H200.", "ωB97M-V single point, 2 runs (145 atoms): 20 to 29 s each on one H200."]}